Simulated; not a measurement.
{"formula": "Rb2LiUBr6", "space_group": "Fm-3m", "property": "magnetic ground state among collinear orders", "method": {"name": "r²SCAN+U (U = 1 eV on uranium)", "program": "dft", "known_error": "On oxides and halides of Ce and uranium we have tested it on only two measured magnets, which are too few to give its error."}, "notes": ["The moments are spins alone, and a site's is that within a sphere whose radius is about 0.4 of its atom's shortest bond.", "The values with spin–orbit coupling rest on a further run, with no atom moved and the spins started along c. All the others leave it out. A small change in an actinide's spin doesn't show that the coupling matters little.", "The moments on uranium are the spins alone, without the orbital moment, which opposes the spin and is usually as large or larger. The real moments on uranium, and their order, may be quite different, or they may vanish.", "In our tests on UO₂, CeO₂ and CeF₃, the gap in r²SCAN+U was about 1 to 3 eV too narrow (against the measured gaps in Chen and Kaltsoyannis, J. Phys. Chem. C 126, 11426, 2022; Lukens et al., Chemical Science, 2023; and Itoh et al., Journal of Luminescence, 2009).", "With spin–orbit coupling a gap in r²SCAN+U is usually too narrow, so it needn't be nearer the real one than the gap without."], "caution": "Some of these results are doubtful; see the notes after them.", "structure": {"cell": {"a": 11.193}, "sites": [["Rb", "8c", 0.25, 0.25, 0.25], ["Li", "4a", 0, 0, 0], ["U", "4b", 0.5, 0.5, 0.5], ["Br", "24e", 0.2419, 0, 0]], "relaxed_in": "r²SCAN+U (U = 1 eV on uranium)", "starting_structure": "a calculated one from the Alexandria database"}, "values": {"magnetic_order": "ferromagnetic", "kind_of_order_is_decided_in_this_method": false, "net_moment_μB_per_formula_unit": 3.0, "magnetisation_T": 0.1, "site_moments_μB": {"U": 2.77}, "with_spin_orbit": {"sizes_of_spin_moments_μB": {"U": 2.66}, "net_spin_moment_μB_per_formula_unit": 2.9}, "without_it_on_the_same_k_points": {"sizes_of_spin_moments_μB": {"U": 2.77}, "net_spin_moment_μB_per_formula_unit": 3.0}, "list_of_orders": [{"order": "parallel spins", "energy_meV_per_magnetic_atom": 0}, {"order": "spins opposed in 2/3 of the U–U pairs at 7.91 Å", "energy_meV_per_magnetic_atom": 0.1}, {"order": "spins opposed in half of the U–U pairs at 7.91 Å", "energy_meV_per_magnetic_atom": 0.1}, {"order": "no moments", "energy_meV_per_magnetic_atom": 2789}]}, "ground_state": {"method": "r²SCAN+U", "program": "dft", "energy_above_hull_meV_per_atom": 43}, "notes_on_the_results": {"notes": ["By their coarse meshes of k-points, the list's energies can be several meV off.", "The magnetic order is undecided, since the lowest states are too close to rank with confidence. One of them has opposed spins and no net moment, and the values are for another. The spins lie 7.9 Å or more apart and hardly couple, so they would be paramagnetic at all but the lowest temperatures.", "This is the lowest state found from four collinear starts. The list's distances and energies, per U, are from rougher runs with fewer k-points, on the structure relaxed from parallel spins. With the full k-points, and relaxed only where that promised a gain, the best other state lies within 0.1 meV per U of it. In the list, the state at +2789 is a metal.", "The electrons with a U may settle in several states, and this is the lowest that a search found in this cell."]}}